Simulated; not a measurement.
{"formula": "TlCaTmBr6", "space_group": "P-31c", "property": "refractive index and optical absorption", "method": {"name": "r²SCAN+rVV10 by independent particles, moved to HSE06's gap, without excitons, local fields, phonons or spin–orbit coupling", "program": "our DFT code", "known_error": "We have no test with 4f electrons held in the core, and in our tests on 54 other crystals with direct gaps over 1.2 eV, it missed the refractive index measured below the gap by 3% on average."}, "notes": ["If p, d or f levels of Tl form a band edge, spin–orbit coupling mixes them, which can shrink the spread between polarisations. The 4f electrons of Tm are held in the core, so every transition from or to them is missing, and the real crystal can absorb light below these onsets.", "The onsets share the error of HSE06's gap. In our tests on ten halides of Tl or Pb, HSE06 without spin–orbit coupling missed the measured gap by 0.3 eV on average, either way.", "In our tests on five halides of Tl or Pb, HSE06's gap with the coupling was 0.4 to 1.0 eV narrower than the measured one.", "The remaining notes are on the crystal's structure and ground state.", "Tm is calculated as trivalent, with its 4f electrons held in the core, so their moment and levels are left out. Its PAW file is pslibrary's, regenerated with an added f projector that was set by agreement with VASP.", "Tm's empty 4f level may really lie below the conduction band, and narrow the gap.", "The gap in r²SCAN+rVV10 is usually too narrow, unless a real 4f level lies inside it.", "With spin–orbit coupling a gap in r²SCAN+rVV10 is usually too narrow, so it needn't be nearer the real one than the gap without.", "The ground state's values with spin–orbit coupling are our DFT code's without it, plus the changes that VASP finds in r²SCAN, since our DFT code can't add it with our PAW files that hold 4f electrons in the core."], "caution": "Some of these results are doubtful; see the notes after them.", "values": {"refractive_index_at_long_wavelengths": 1.86, "electronic_permittivity": 3.48, "refractive_index_at_589_nm": 1.91, "refractive_index_at_589_nm_by_polarisation": {"across c": 1.92, "along c": 1.91}, "birefringence_at_long_wavelengths": 0.006, "birefringence_at_589_nm": 0.006, "abbe_number": 25, "onset_of_direct_absorption_at_1_per_μm_eV": 4.94, "onset_above_band_gap_eV": 0.27, "onset_of_direct_absorption_at_10_per_μm_eV": 5.16, "direct_absorption_at_589_nm_per_μm": 0, "efficiency_of_an_ideal_solar_cell_0.5_μm_thick_by_direct_absorption_percent": 0.0}, "structure": {"cell": {"a": 7.318, "c": 13.657}, "sites": [["Tl", "2b", 0, 0, 0], ["Ca", "2c", "1/3", "2/3", 0.25], ["Tm", "2d", "2/3", "1/3", 0.25], ["Br", "12i", 0.0131, 0.3786, 0.6321]], "relaxed_in": "r²SCAN+rVV10", "starting_structure": "a calculated one from the Alexandria database"}, "ground_state": {"method": "r²SCAN+rVV10", "program": "our DFT code", "energy_above_hull_meV_per_atom": 19, "magnetic_order_without_4f_moments": "none"}, "notes_on_the_results": {"notes": ["Every transition is moved up by 0.57 eV, which makes the least direct gap 4.90 eV, as in HSE06. The band gap in HSE06 is 4.68 eV, and without phonons nothing is absorbed between the two.", "The transition across r²SCAN+rVV10's least direct gap, at Γ, is allowed: its Kane energy 2|p|²/m is 1.27 eV, as a mean over polarisations (1.9 across c and 0.00 along c). That is summed over the 2 transitions within about 0.03 eV of the lowest.", "Some polarisation reaches 1 per μm at 4.92 eV, and at 5.02 eV all of them do, a spread of 0.09 eV. By axis, it is first reached at 4.92 eV across c and 5.02 eV along c.", "Up to 12 eV, the mean ε₂, smoothed by 0.1 eV, has peaks of 2.9 at 5.3 eV, 5.9 at 6.2 eV, 3.8 at 8.4 eV and 3.7 at 9.2 eV.", "Spin–orbit coupling, which is left out, narrows the least direct gap by an estimated 0.41 eV, and may move the onsets by as much.", "The remaining notes are on the crystal's structure and ground state.", "The ground state's band edges weren't searched for again with spin–orbit coupling, so its gap with that may be too wide."]}, "run_times": {"this_property": ["Our DFT code, HSE06 single point with band energies (18 atoms, 12 k-points, bands at 3 k-points): 3.4 min on 16 vCPUs (Intel Xeon).", "Our DFT code, r²SCAN+rVV10 single point with independent-particle optics (18 atoms, 32 k-points, 204 bands, k·p interpolation between the k-points): 3.5 min on 4 vCPUs (Intel Xeon).", "Our DFT code, r²SCAN+rVV10 single point with independent-particle optics (18 atoms, 32 k-points, 1 k-point for the optics, 71 empty bands): 80 s on 4 vCPUs (Intel Xeon).", "Together these used 74 vCPU-minutes."]}}